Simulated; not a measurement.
{"material": "amorphous Hf₅₄La₂₄Al₁₁Ti₁₁ oxide", "nominal_atomic_percent": {"Al": 3.89, "Hf": 19.12, "La": 8.5, "O": 64.6, "Ti": 3.89}, "how_its_cells_were_made": "The learned potential PET-MAD-S 1.6 cooled 6 melts of about 99 atoms (starting temperature 4200 to 4500 K) at 92 to 99 K/ps, with its pressure corrected to DFT's, to 45% of their starting temperature, and then to 300 K in a few ps. VASP, in r²SCAN+rVV10 without spin, then relaxed each glass's atoms and volume at 0 K. Springs kept the hot anions from pairing. So fast a quench leaves more disorder than a real glass has, and the composition may really crystallise or unmix.", "cells": 6, "density": {"method": "The volume that VASP's r²SCAN+rVV10 gave after the learned potential's quench.", "known_error": "It was 4% from the measured density (root mean square) in 45 oxide glasses and dense films.", "g_per_cm3": 7.48}, "thermal_conductivity": {"method": "Calculated by the harmonic theory of Allen and Feldman, in r²SCAN+rVV10 without spin, by our plane-wave PAW DFT code. That relaxed each cell's atoms again at its volume, to 0.003 eV/Å, and found its force constants by perturbation theory, at 500 eV and Γ. They were interpolated to 4×4×4 wavevectors, with the long-ranged forces of the Born charges. A mode's diffusivity sums its couplings to the others by the heat flux, and we gave that sum's delta function a Gaussian's standard deviation of 1.1 meV, which is four spacings of the lower half of the modes. The modes have Bose–Einstein statistics, and the structure is frozen at every temperature. Anharmonicity, the long free paths of sound waves, any electrons' heat and a film's interfaces are left out.", "known_error": "It usually reads low, and it failed its check on films. For about 55 bulk oxide glasses at room temperature, it gave a median 0.8 of the measured value, and 0.65 to 1.1 for eight in ten. About a quarter of those were measured as diffusivities, which we multiplied by our own heat capacities. For 19 oxide and nitride films the median was 0.8 too, but that range was 0.5 to 1.6, and it predicted the changes between one laboratory's films no better than assuming none. In–Zn and In–Ga–Zn oxides read 0.45 to 0.75, and no oxide of Hf or Zr could be checked. Other temperatures are nearly unchecked, and the cold values can be much lower still, as Si₃N₄'s was at 100 K.", "numerical_tests": "In tests on three to fourteen oxide cells each, other k-points, a higher cutoff or HSE06 moved the value at 300 K by under 2%. Twice the atoms moved Al₂O₃'s by 2%, and SiO₂'s by −1 ± 8%. VASP's force constants, with our own sum, agreed within 3% in two cells.", "cautions": ["Some of these results are doubtful; see the notes after them."], "at_300_k_w_per_m_k": 0.791, "its_standard_error_over_the_cells": 0.01, "by_cell_at_300_k_w_per_m_k": {"1": 0.857, "2": 0.772, "3": 0.763, "4": 0.783, "5": 0.785, "6": 0.785}, "thermal_diffusivity_at_300_k_mm2_per_s": 0.329, "by_temperature_w_per_m_k": {"100 K": 0.393, "150 K": 0.541, "200 K": 0.652, "250 K": 0.733, "300 K": 0.791, "400 K": 0.863, "500 K": 0.903, "600 K": 0.928}, "notes_on_the_results": {"cautions": ["In cell 5, some interpolated modes away from Γ are imaginary, and are left out."]}}, "minimum_thermal_conductivity": {"method": "Cahill and Pohl's formula, for comparison, with the speeds of sound from Voigt's averages of VASP's r²SCAN+rVV10 elastic constants. For those a learned potential proposed how the ions follow a strain.", "known_error": "For about 75 oxides and nitrides, the value at 300 K was a median 1.0 times the measured one, and 0.7 to 1.6 for eight in ten. Such cells' Young's moduli average about a fifth under the measured ones, so the speeds are probably a tenth low.", "longitudinal_and_transverse_speeds_km_per_s": [4.79, 2.4], "at_300_k_w_per_m_k": 0.87, "at_high_temperature_w_per_m_k": 0.96}, "thermodynamics": {"method": "Our harmonic sums over the same r²SCAN+rVV10 modes of our DFT code, at constant volume.", "known_error": "They weren't checked against measurements. They leave out anharmonicity, expansion, the glass transition and the configurational entropy.", "heat_capacity_j_per_g_k": {"100 K": 0.139, "150 K": 0.205, "200 K": 0.256, "250 K": 0.294, "300 K": 0.322, "400 K": 0.357, "500 K": 0.377, "600 K": 0.389}, "vibrational_entropy_at_300_k_j_per_k_and_mole_of_atoms": 20.9, "zero_point_energy_mev_per_atom": 66.4}, "vibrations": {"method": "Our sums over the same harmonic r²SCAN+rVV10 modes and Allen–Feldman diffusivities of our DFT code, with the cells pooled. A participation ratio is 1 where all atoms share a mode's energy equally.", "known_error": "They weren't checked against measurements. In four cells of various glasses, VASP's wavenumbers agreed within about 5 cm⁻¹ (root mean square). So small a cell describes the lowest band poorly, and overstates a localised mode's participation ratio.", "columns": ["per cent of the modes", "their mean diffusivity in mm²/s", "per cent of the conductivity at 300 K", "their mean participation ratio at Γ", "per cent of the infrared intensity at Γ, by the Born charges of every cell"], "by_wavenumber_per_cm": {"0 to 50": [2.2, 0.757, 6.7, 0.17, 0.2], "50 to 100": [8.8, 0.462, 16.0, 0.22, 1.1], "100 to 150": [10.0, 0.366, 14.1, 0.25, 2.1], "150 to 200": [9.0, 0.299, 10.1, 0.34, 4.8], "200 to 250": [7.8, 0.257, 7.2, 0.38, 7.9], "250 to 300": [7.6, 0.291, 7.7, 0.39, 10.9], "300 to 350": [7.4, 0.296, 7.2, 0.36, 12.3], "350 to 400": [7.1, 0.31, 6.7, 0.35, 10.8], "400 to 450": [7.1, 0.292, 5.9, 0.34, 11.5], "450 to 500": [6.7, 0.281, 5.0, 0.32, 8.1], "500 to 550": [5.8, 0.291, 4.1, 0.29, 7.7], "550 to 600": [4.9, 0.293, 3.1, 0.28, 7.0], "600 to 650": [4.0, 0.296, 2.4, 0.27, 4.0], "650 to 700": [3.1, 0.276, 1.5, 0.24, 3.4], "700 to 750": [3.0, 0.239, 1.1, 0.2, 2.9], "750 to 800": [2.6, 0.201, 0.7, 0.16, 2.5], "800 to 850": [2.1, 0.152, 0.4, 0.12, 1.7], "850 to 900": [0.6, 0.083, 0.1, 0.05, 1.0], "900 to 950": [0.1, 0.004, 0.0, 0.03, 0.0]}}, "dielectric_response": {"method": "Perturbation theory in r²SCAN+rVV10 by our DFT code, on a shifted 2×2×2 mesh, with the ions' part from the harmonic modes at Γ. One soft mode can dominate that part in a cell, so these are medians over every cell.", "known_error": "These weren't themselves checked against measurements. In 356 oxide cells both constants were a median 2% above those of a method in VASP, whose static constant erred by about 25% against measured oxides. That one was 1.6 to 1.8 times too high for five of nine films with much La or Zr, and only 0.4 to 0.6 of the four highest measured constants, those of Nb₂O₅, SrTa₂O₆, LaLuO₃ and a bismuth borate.", "electronic_dielectric_constant": 4.22, "static_dielectric_constant": 20.6, "mean_born_charges_e": {"Al": 2.99, "Hf": 4.9, "La": 4.26, "O": -2.47, "Ti": 4.59}}, "run_times": ["r²SCAN+rVV10 relaxation, perturbation theory with a field and Allen–Feldman sums in our DFT code, 6 runs (99 to 101 atoms): 672 to 840 s each on 16 vCPUs (AMD EPYC)."]}